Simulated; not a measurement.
{"formula": "Bi2Si2O7", "space_group": "C2/m", "property": "point defect", "of": {"defect": "V on Bi's site"}, "method": {"name": "r²SCAN supercell at one k-point, searched from several starting structures in PBEsol, relaxed in VASP, given its energies by single points in our DFT code, corrected for its size, and set against HSE06's band edges", "program": "VASP 6.6.1 for the supercells' structures, with our DFT code for their energies, our DFT code for the band edges and the permittivity, and pydefect 0.10.1 for the correction", "known_error": "Twenty-nine levels of Ti to Cu, nearly all in tetrahedral semiconductors, were 0.2 eV from measured ones on average, but both in gaps of over 3.5 eV were 0.8 too high; formation energies were 0.5 eV off for Schottky and Frenkel pairs, nearly all in halides, and a like calculation of neutral oxygen vacancies was 0.8 eV off. All those tests but the oxygen vacancies' had VASP's energies for the supercells, and not our DFT code's. The cells weren't relaxed again in our DFT code, which would usually change the energies only slightly. A capture's relaxation and emission peak are more sensitive to that."}, "notes": ["Charges from +2 to −2 were calculated, in a supercell of 88 atoms whose images lie 10.8 Å apart. There, at one mean-value k-point, away from Γ, VASP relaxed 26 defect structures with PBEsol, and then, with r²SCAN, the best at each charge that the defect held. A relaxation stops, often at its first step in the second functional, once it is predicted to gain under 4 meV more in the first or 8 meV in the second, and that gain is counted. One that runs out of steps may have up to 50 meV left. The size correction (after Kumagai and Oba) uses a static permittivity of 11 to 26 by axis.", "Where V has a partly filled d or f shell, its levels are less sure, since r²SCAN misplaces such a shell.", "Only the nearest neighbours are listed, so longer bonds may be left out. In such a compound of Bi, HSE06's gap may be too wide as well as too narrow, and the levels' depths err with it. The edges' error also passes into the formation energies of charged states, and of those with a shallow or localised carrier.", "The remaining notes are on the crystal's structure and ground state.", "With spin–orbit coupling a gap in r²SCAN is usually too narrow, so it needn't be nearer the real one than the gap without."], "caution": "Some of these results are doubtful; see the notes after them.", "structure": {"cell": {"a": 7.093, "b": 9.271, "c": 4.714, "beta": 99.98}, "sites": [["Bi", "4g", 0, 0.306, 0], ["Si", "4i", 0.2185, 0, 0.4285], ["O", "2c", 0, 0, 0.5], ["O", "4i", 0.3692, 0, 0.7355], ["O", "8j", 0.2503, 0.1455, 0.251]], "relaxed_in": "r²SCAN", "starting_structure": "a calculated one, made by putting other elements into a structure from the Materials Project or the Crystallography Open Database and relaxing it with the learned potential PET-OMat"}, "values": {"host_band_gap_eV": 3.48, "stable_charges": [2, 1, 0, -1], "transition_levels": [{"charges": "+2/+1", "above_valence_band_eV": 0.84, "below_conduction_band_eV": 2.64}, {"charges": "+1/0", "above_valence_band_eV": 1.57, "below_conduction_band_eV": 1.92}, {"charges": "0/-1", "above_valence_band_eV": 2.69, "below_conduction_band_eV": 0.79}], "formation_energy_with_fermi_level_at_valence_band_top_eV": {"+2": -1.76, "+1": -0.92, "0": 0.65, "-1": 3.34}, "formation_energy_with_fermi_level_in_mid_gap_eV": 0.65, "growth_for_these_energies": {"favours_the_defect": "most", "chemical_potentials_from_elements_at_0_K_eV": {"V": -3.22, "Bi": 0.0}, "in_equilibrium_with": ["the phases into which the crystal would decompose, in its place", "elemental Bi", "solid SiO₂ from the Materials Project", "solid Bi₄Si₃O₁₂ from the Materials Project", "solid BiVO₄ from the Materials Project"]}, "unpaired_electrons": {"+2": 0, "+1": 1, "0": 2, "-1": 3}, "capture_of_a_carrier": {"charge_before": 1, "captures": "electron", "zero_phonon_line_eV": 1.91, "relaxation_energy_eV": 1.1, "mean_phonon_energy_meV": 82, "huang_rhys_factor": null, "classical_barrier_to_nonradiative_capture_eV": 0.15, "emission_peak_if_radiative_eV": 0.81, "emission_width_at_300_K_eV": 0.74}}, "ground_state": {"method": "r²SCAN", "program": "our DFT code", "energy_above_hull_meV_per_atom": 53, "magnetic_order": "none"}, "notes_on_the_results": {"notes": ["Aligned by the mean electrostatic potential, HSE06's valence-band top lies 0.52 eV below r²SCAN's, and its conduction-band bottom 0.23 eV above r²SCAN's, whose gap is 2.73 eV with the supercell's settings. These values leave out spin–orbit coupling, which narrows the ground state's gap by 0.46 eV. Unless it is said below, a deep level stays put while those edges move, so its depth changes by that edge's shift.", "The formation energies and levels are from single points in our DFT code with r²SCAN, at the same k-point, on the structures that VASP relaxed: the perfect cell's and the defect's at charges of +2, +1, 0 and −1. The elements' energies are our DFT code's too, as the chemical potentials are. The structures, the spins, the orbitals that decide which states count and the relaxation that follows a capture are VASP's. So are r²SCAN's own gap and band edges above, and the energy by which the perfect crystal traps a carrier, which therefore compares only roughly with the energies here. Any other structure's energy is VASP's, plus the two codes' difference at the nearest of those charges.", "At a charge of +2, it has 6 O at 1.82 to 2.07 Å, where Bi had 6 O at 2.29 to 2.46 Å, and 4 O atoms have moved 0.6 to 0.7 Å towards the defect's site. At a charge of +1, with one unpaired electron and 87% of the atoms' spin on one V, it has 6 O at 1.90 to 2.09 Å, where Bi had 6 O at 2.29 to 2.46 Å. At a charge of 0, with two unpaired electrons and 98% of the atoms' spin on one V, it has 6 O at 2.04 to 2.13 Å, where Bi had 6 O at 2.29 to 2.46 Å. At a charge of −1, with three unpaired electrons and 99% of the atoms' spin on one V, it has 6 O at 2.17 to 2.27 Å, where Bi had 6 O at 2.29 to 2.46 Å.", "These energies put the crystal 53 meV per atom above its competing phases of other formulas, so it is taken as level with them, which narrows the chemical potentials' range or fixes them.", "At a charge of +1 the defect can capture an electron from the conduction-band bottom, which frees 1.91 eV. The atoms then move, by 3.7 amu^½ Å in mass-weighted distance, and give 1.10 eV to phonons, so the emission peaks at 0.81 eV. Of that relaxation, 0.34 eV is the correction for the cell's size, mostly for the ions' polarisation beyond it. The motion and its forces are only those within the cell. By the forces that set off that motion, the phonons' mean energy is 82 meV, and so the Huang–Rhys factor is 13. That makes the band 0.71 eV wide at half its height in the cold, and 0.74 eV at 300 K. The two states' parabolas cross 0.15 eV up, which is the classical barrier to capture without light. Any error in HSE06's gap passes into these energies. Stiff modes rule the phonons' mean energy, and far softer ones the atoms' motion, so that Huang–Rhys factor can't be trusted. This isn't the light of a transition within V's own d or f shells, which wasn't calculated. The electron is taken from its band's edge, though by this method it first traps itself in this crystal, by 0.45 eV, which would lower the zero-phonon line by as much. In our tests in GaN, this method's emission peaks were 0.15 to 0.9 eV too low.", "O₂ is taken as no richer than at 1000 K and 1 bar, and all else is at 0 K. With the Fermi level less than 0.92 eV above the valence-band top, or less than 0.14 eV below the conduction-band bottom, its energy is below zero, so it would form until it had pushed the Fermi level back. No growth is in equilibrium with so unstable a crystal. Its own atoms' chemical potentials are on average 0.05 eV higher than those that are used, and one element's may be many times that, which would shift the formation energies, but not the levels.", "The remaining notes are on the crystal's structure and ground state.", "Without spin–orbit coupling, a wide gap in r²SCAN of an oxide of Bi is typically within about 10% of the measured edge of absorption."]}, "run_times": {"this_property": ["Our DFT code, r²SCAN single point, 6 runs: from 6 s (11 atoms, 75 k-points) to 3.1 min (88 atoms, 1 k-point, spin-polarised, charged cell) on 4 vCPUs (Intel Xeon), summing to 9.2 min.", "Our DFT code, HSE06 single point with band energies (11 atoms, 75 k-points, bands at 2 k-points): 27 s on 16 vCPUs (AMD EPYC).", "Our DFT code, r²SCAN single point with band energies (11 atoms, 128 k-points, bands at 4 k-points): 7 s on 4 vCPUs (Intel Xeon 6975P-C).", "Our DFT code, r²SCAN DFPT Γ-point phonons, permittivity and Born charges with their ground state (11 atoms, 96 k-points, further k-points of its own for the field's response): 25 s on 16 vCPUs (AMD EPYC).", "pydefect, finite-size charge corrections, 25 runs: 2 to 3 s each on 4 vCPUs, summing to 53 s.", "Its runs, timed or not, include those on the perfect crystal, and any on an element, but not those behind its hull of competing phases."]}}